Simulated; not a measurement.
{"material": "amorphous Al₁O₀.₆N₀.₆ on monolayer MoS₂", "family": "amorphous insulators on monolayer channels", "design": {"channel": "MoS2", "host": "Al", "guest": "Al", "share": 0.1, "nitrogen": 0.5}, "what": "one periodic stack of amorphous Al₁O₀.₆N₀.₆ and monolayer MoS₂, with two interfaces", "formula": "Al69Mo12H8N43O43S24", "method": "A stack is periodic, with one perfect trigonal prismatic sheet of 12 formula units between the two faces of a film of the insulator. The film was melted and quenched alone by the learned potential PET-MAD, with every mass set to 25 u, and four hydrogens on each face, which extra anions balance (two H₂O in an oxide). Restraints kept it within 21 Å, the anions apart, and each hydrogen on an anion near its face. That potential, with D3's dispersion, laid the sheet on the film and set the stack's height. Then r²SCAN+rVV10 relaxed its atoms for up to about eight steps at Γ, and r²SCAN at one other k-point lined up the sheet and the film's middle by the potentials at their atoms. The insulator's edges are medians over 6 cells of the glass alone, which PET-MAD quenched and r²SCAN relaxed. They are from PBE0 with 1/ε∞ of exact exchange, in one snapshot of PET-MAD's zero-point and 300 K vibrations. The sheet is cut from the 2H crystal, as r²SCAN+rVV10 relaxes that. Its edges are the free sheet's in HSE06, each moved as spin–orbit coupling moves r²SCAN's. The code is our DFT code, but for the crystal, the spin–orbit shifts and the glass's ε∞, which are VASP's.", "check_against_measurements": {"summary": "This method failed its check, against 20 barriers for holes by photoemission on MoS₂ and WS₂ of one or more layers. A change of insulator was 1.31 eV off (root mean square), where 0.5 was allowed and predicting no change gives 1.28. The values were 1.0 eV off, and the worst, one each of TiO₂ and ZnO, 2.5 eV. Three changes of channel on silica were 0.95 eV off, against 0.57. Six conduction edges by internal photoemission were from 0.4 eV too low to 1.4 eV too high. These figures are from before hydrogen was tethered to the anions in the melt. The channel's gap, which the barrier for electrons subtracts, is unchecked, as are the density, the permittivity and the bonds.", "properties": {}}, "caveats": ["The barriers rest on the dipoles of the film's faces, which the potential and the assumed amount of hydrogen set, and the standard errors leave that out. The potential feels no long-range field, and nothing keeps a film unpolarised. So a stack's barriers are for the film's middle, between faces whose own can differ by 2 eV. An insulator that is grown on a sheet may meet it quite differently, and its screening of the sheet's gap isn't included.", "A stack has a gap if r²SCAN gives it over 0.3 eV at its one k-point. The others are averaged in, and the mean is unsound if they are the majority.", "By our own rule, a cell is partly crystallised if its cations' strongest Bragg peak is over half a perfect crystal's. Glassy ones have 0.15 to 0.4 of it, and some lie between.", "The hybrid's gaps of these glasses can miss those of real films by about 2 eV either way. Silica's is 9.9 eV against a measured 8.9 (Afanas'ev and Stesmans, 2000).", "The quick quench leaves defects in some films, such as molecules of water, or silicon with under four anions."], "against_photoemission": "This very pair wasn't compared. In the check's Al₂O₃ on monolayer MoS₂, the insulator's conduction edge over the channel's valence edge is 0.31 eV above one group's measured value, and the barrier for holes is 0.61 eV below one group's measured value. In the check's Al₂O₃ on multilayer MoS₂, the barrier for holes is within 0.1 eV of the median of 2 series of measurements (whose values span 0.0 eV). Nitrogen moves the valence edge, and this design may miss by another amount.", "this_stack": {"electron_barrier_ev": 1.645, "hole_barrier_ev": 0.961, "r2scan_gap_at_one_k_point_ev": 1.046}, "mean_of_all_stacks": {"electron_barrier_ev": 1.846, "hole_barrier_ev": 0.762, "percent_with_a_gap": 87.5}, "partly_crystallised": false, "strongest_bragg_peak_of_the_cations": 0.175, "closest_pair_across_without_hydrogen": {"atoms": "S–Al", "angstrom": 2.69}, "hydrogens_on_no_anion": 0, "oxygens_with_two_or_more_hydrogens": 0, "quench_ps": 14.1, "structure_from_learned_potential": {"lattice_angstrom": [[11.0, 0.0, 0.0], [-5.5, 9.526, 0.0], [0.0, 0.0, 26.756]], "sites_fractional": [["Mo", 0.1735, 0.6716, 0.057], ["S", 0.8393, 0.3375, 0.9992], ["S", 0.8402, 0.3383, 0.1156], ["Mo", 0.3403, 0.005, 0.0576], ["S", 0.0055, 0.6718, 0.9994], ["S", 0.0065, 0.6699, 0.1147], ["Mo", 0.1731, 0.1728, 0.0577], ["S", 0.8396, 0.8396, 0.9998], ["S", 0.8416, 0.8411, 0.1164], ["Mo", 0.3396, 0.5052, 0.0585], ["S", 0.0066, 0.1718, 0.9996], ["S", 0.0067, 0.1727, 0.1159], ["Mo", 0.5061, 0.8394, 0.0585], ["S", 0.1737, 0.5039, 0.9996], ["S", 0.1718, 0.5053, 0.1159], ["Mo", 0.5054, 0.3373, 0.0576], ["S", 0.1738, 0.0062, 0.9996], ["S", 0.1742, 0.0068, 0.1152], ["Mo", 0.6739, 0.6757, 0.0585], ["S", 0.3401, 0.3395, 0.9998], ["S", 0.34, 0.3382, 0.1163], ["Mo", 0.8406, 0.0062, 0.0579], ["S", 0.5054, 0.6734, 0.0012], ["S", 0.5061, 0.6733, 0.1169], ["Mo", 0.673, 0.1714, 0.0578], ["S", 0.3417, 0.8396, 0.9994], ["S", 0.3384, 0.8384, 0.1158], ["Mo", 0.8417, 0.5045, 0.0573], ["S", 0.5063, 0.1708, 0.0], ["S", 0.5064, 0.1718, 0.1158], ["Mo", 0.0065, 0.8389, 0.0576], ["S", 0.676, 0.5098, 0.0014], ["S", 0.6743, 0.5059, 0.1155], ["Mo", 0.0063, 0.3378, 0.0575], ["S", 0.6729, 0.0048, 1.0], ["S", 0.674, 0.0066, 0.1162], ["N", 0.2881, 0.5084, 0.5658], ["Al", 0.0331, 0.8359, 0.6482], ["O", 0.0387, 0.7947, 0.2078], ["Al", 0.4184, 0.7075, 0.5699], ["Al", 0.5971, 0.3493, 0.6186], ["Al", 0.4095, 0.2693, 0.7003], ["O", 0.0799, 0.5855, 0.5845], ["Al", 0.7817, 0.3688, 0.8338], ["N", 0.358, 0.0997, 0.4767], ["Al", 0.9534, 0.3363, 0.6961], ["O", 0.9551, 0.1577, 0.8069], ["Al", 0.741, 0.6895, 0.6126], ["N", 0.4732, 0.8174, 0.8374], ["Al", 0.7587, 0.4218, 0.4148], ["Al", 0.1821, 0.7746, 0.5745], ["O", 0.0051, 0.8514, 0.7128], ["Al", 0.9131, 0.9653, 0.8169], ["N", 0.5816, 0.5093, 0.6064], ["O", 0.2621, 0.7618, 0.4664], ["Al", 0.0921, 0.7983, 0.3618], ["O", 0.1316, 0.6549, 0.375], ["O", 0.3906, 0.2326, 0.8281], ["N", 0.2197, 0.847, 0.3054], ["O", 0.5409, 0.0046, 0.7621], ["Al", 0.6738, 0.9103, 0.6313], ["O", 0.5499, 0.3466, 0.9116], ["O", 0.9286, 0.5024, 0.6922], ["Al", 0.2265, 0.413, 0.3042], ["N", 0.4547, 0.1706, 0.5871], ["Al", 0.82, 0.2393, 0.5925], ["Al", 0.9203, 0.1281, 0.4982], ["O", 0.769, 0.3733, 0.5992], ["N", 0.703, 0.6066, 0.7231], ["Al", 0.4923, 0.2045, 0.8751], ["N", 0.0842, 0.009, 0.6107], ["O", 0.0423, 0.6589, 0.7879], ["N", 0.3209, 0.5981, 0.3144], ["N", 0.5014, 0.7087, 0.5065], ["Al", 0.4435, 0.8457, 0.4901], ["N", 0.057, 0.334, 0.3495], ["N", 0.9394, 0.77, 0.3163], ["Al", 0.3591, 0.5086, 0.5017], ["Al", 0.8864, 0.3578, 0.4855], ["Al", 0.5814, 0.9089, 0.3914], ["N", 0.9431, 0.2875, 0.5367], ["N", 0.6429, 0.4173, 0.294], ["Al", 0.0024, 0.594, 0.8518], ["O", 0.0846, 0.0849, 0.3099], ["O", 0.8185, 0.938, 0.7582], ["Al", 0.9816, 0.0456, 0.6561], ["O", 0.2316, 0.3899, 0.8343], ["N", 0.8107, 0.5389, 0.8649], ["Al", 0.2826, 0.7293, 0.332], ["Al", 0.4046, 0.0002, 0.3127], ["Al", 0.1269, 0.3273, 0.411], ["N", 0.2824, 0.7366, 0.716], ["Al", 0.0985, 0.4325, 0.5769], ["N", 0.8284, 0.9971, 0.2783], ["O", 0.8779, 0.9095, 0.3856], ["Al", 0.8857, 0.1159, 0.7441], ["O", 0.7079, 0.2923, 0.4684], ["Al", 0.301, 0.9202, 0.7], ["N", 0.0956, 0.4262, 0.7458], ["Al", 0.7165, 0.0742, 0.2913], ["Al", 0.2239, 0.906, 0.4748], ["O", 0.4976, 0.7081, 0.7356], ["N", 0.1552, 0.6952, 0.889], ["Al", 0.743, 0.4632, 0.7147], ["N", 0.9565, 0.5536, 0.2801], ["Al", 0.2761, 0.0459, 0.8185], ["Al", 0.3903, 0.6792, 0.6805], ["Al", 0.2409, 0.1853, 0.4707], ["Al", 0.5347, 0.1462, 0.4439], ["Al", 0.0014, 0.9263, 0.5494], ["N", 0.3764, 0.854, 0.558], ["O", 0.1417, 0.3153, 0.2526], ["Al", 0.4336, 0.237, 0.5272], ["N", 0.5114, 0.7432, 0.6278], ["O", 0.2162, 0.4861, 0.4485], ["O", 0.8722, 0.7685, 0.7954], ["N", 0.3718, 0.3485, 0.5006], ["O", 0.5734, 0.2925, 0.3982], ["O", 0.2985, 0.4981, 0.6666], ["O", 0.9596, 0.4112, 0.84], ["Al", 0.8191, 0.5787, 0.3176], ["N", 0.8977, 0.6787, 0.6216], ["N", 0.768, 0.8959, 0.8657], ["O", 0.9417, 0.2468, 0.4412], ["Al", 0.607, 0.133, 0.7076], ["N", 0.8079, 0.8788, 0.6583], ["O", 0.369, 0.1387, 0.3335], ["Al", 0.2069, 0.361, 0.7129], ["Al", 0.5824, 0.7185, 0.8562], ["N", 0.5858, 0.7306, 0.3869], ["N", 0.683, 0.0605, 0.5991], ["O", 0.3303, 0.2947, 0.6402], ["O", 0.864, 0.2501, 0.2794], ["Al", 0.495, 0.0165, 0.5994], ["Al", 0.0187, 0.9894, 0.429], ["O", 0.6148, 0.647, 0.91], ["N", 0.2563, 0.9331, 0.7668], ["O", 0.7222, 0.0651, 0.3617], ["Al", 0.0618, 0.8346, 0.7768], ["N", 0.3899, 0.0123, 0.8657], ["Al", 0.914, 0.9278, 0.3175], ["N", 0.0846, 0.8214, 0.5263], ["Al", 0.1079, 0.5977, 0.7389], ["Al", 0.5002, 0.32, 0.3439], ["O", 0.8375, 0.3666, 0.3673], ["N", 0.5366, 0.9834, 0.4454], ["Al", 0.9894, 0.1715, 0.2747], ["N", 0.5915, 0.2994, 0.688], ["Al", 0.7413, 0.5878, 0.8028], ["Al", 0.9232, 0.5325, 0.6225], ["O", 0.3024, 0.0877, 0.6857], ["N", 0.371, 0.3853, 0.3418], ["N", 0.7888, 0.1932, 0.717], ["Al", 0.8674, 0.2212, 0.3791], ["Al", 0.7022, 0.7986, 0.5036], ["Al", 0.6667, 0.5228, 0.9064], ["O", 0.7604, 0.5712, 0.3822], ["N", 0.0498, 0.0626, 0.4969], ["O", 0.7718, 0.9714, 0.4847], ["O", 0.6489, 0.1991, 0.8489], ["O", 0.742, 0.4273, 0.7785], ["N", 0.0826, 0.8587, 0.4253], ["N", 0.9485, 0.536, 0.4592], ["Al", 0.2778, 0.1192, 0.6228], ["N", 0.3724, 0.3794, 0.7421], ["Al", 0.5304, 0.5669, 0.746], ["Al", 0.3261, 0.8248, 0.8714], ["O", 0.4755, 0.9965, 0.6679], ["O", 0.4369, 0.8823, 0.3523], ["O", 0.1984, 0.8481, 0.6372], ["N", 0.5567, 0.5649, 0.8154], ["O", 0.9813, 0.348, 0.6295], ["O", 0.8038, 0.8147, 0.5579], ["Al", 0.9577, 0.4073, 0.3139], ["O", 0.5618, 0.0778, 0.2803], ["Al", 0.0679, 0.3464, 0.812], ["Al", 0.1381, 0.6029, 0.4375], ["N", 0.1599, 0.1758, 0.4094], ["Al", 0.3975, 0.4704, 0.616], ["O", 0.7938, 0.7213, 0.4658], ["Al", 0.4302, 0.8104, 0.7658], ["Al", 0.5413, 0.0213, 0.8278], ["Al", 0.3778, 0.386, 0.8139], ["Al", 0.7468, 0.7291, 0.4014], ["N", 0.0866, 0.9754, 0.8315], ["Al", 0.4467, 0.585, 0.3531], ["Al", 0.2332, 0.1825, 0.3466], ["Al", 0.9569, 0.7102, 0.4746], ["Al", 0.0592, 0.7582, 0.2674], ["Al", 0.8193, 0.7998, 0.7226], ["N", 0.0392, 0.1906, 0.698], ["H", 0.0978, 0.8808, 0.1906], ["H", 0.6659, 0.3443, 0.2796], ["H", 0.9164, 0.5061, 0.2463], ["H", 0.5973, 0.4386, 0.2645], ["H", 0.0641, 0.9205, 0.8645], ["H", 0.145, 0.6617, 0.9248], ["H", 0.7543, 0.9761, 0.8777], ["H", 0.7947, 0.8639, 0.8976]]}, "structure_after_r2scan": {"lattice_angstrom": [[11.0, 0.0, 0.0], [-5.5, 9.526, 0.0], [0.0, 0.0, 26.756]], "sites_fractional": [["Mo", 0.1738, 0.6726, 0.0598], ["S", 0.8401, 0.3387, 0.0015], ["S", 0.8409, 0.3401, 0.1188], ["Mo", 0.3406, 0.0064, 0.0604], ["S", 0.0065, 0.6728, 0.0016], ["S", 0.0065, 0.6704, 0.1175], ["Mo", 0.1745, 0.1743, 0.06], ["S", 0.8401, 0.8401, 0.0021], ["S", 0.8419, 0.8409, 0.1192], ["Mo", 0.3409, 0.5068, 0.061], ["S", 0.0071, 0.1731, 0.0018], ["S", 0.0081, 0.1739, 0.1187], ["Mo", 0.5071, 0.8402, 0.0615], ["S", 0.1747, 0.5057, 0.0019], ["S", 0.1732, 0.5066, 0.1188], ["Mo", 0.5067, 0.3396, 0.0599], ["S", 0.1739, 0.0064, 0.0017], ["S", 0.174, 0.0077, 0.1179], ["Mo", 0.6741, 0.6754, 0.061], ["S", 0.3412, 0.3413, 0.0017], ["S", 0.3409, 0.3395, 0.1188], ["Mo", 0.8412, 0.0069, 0.0606], ["S", 0.5065, 0.6749, 0.0034], ["S", 0.507, 0.6734, 0.1199], ["Mo", 0.6739, 0.1731, 0.0606], ["S", 0.3423, 0.8403, 0.002], ["S", 0.3386, 0.8392, 0.119], ["Mo", 0.8411, 0.5058, 0.0598], ["S", 0.5069, 0.1721, 0.0024], ["S", 0.507, 0.1735, 0.1187], ["Mo", 0.0068, 0.8392, 0.0603], ["S", 0.6755, 0.5103, 0.0029], ["S", 0.6742, 0.5064, 0.1185], ["Mo", 0.0071, 0.3397, 0.0602], ["S", 0.6734, 0.0058, 0.0023], ["S", 0.6751, 0.0076, 0.1194], ["N", 0.2893, 0.5077, 0.5652], ["Al", 0.0334, 0.8337, 0.6477], ["O", 0.044, 0.8072, 0.2074], ["Al", 0.4175, 0.708, 0.5695], ["Al", 0.597, 0.3495, 0.6181], ["Al", 0.4094, 0.2688, 0.7002], ["O", 0.0813, 0.5861, 0.5834], ["Al", 0.7812, 0.368, 0.8338], ["N", 0.3583, 0.0996, 0.4758], ["Al", 0.9555, 0.3351, 0.6957], ["O", 0.954, 0.157, 0.8066], ["Al", 0.7436, 0.6886, 0.6111], ["N", 0.4722, 0.8176, 0.8377], ["Al", 0.7579, 0.4213, 0.4139], ["Al", 0.1825, 0.7751, 0.5738], ["O", 0.0052, 0.8522, 0.7121], ["Al", 0.9123, 0.9638, 0.8164], ["N", 0.5823, 0.5099, 0.6056], ["O", 0.2624, 0.7609, 0.4653], ["Al", 0.0933, 0.7976, 0.3609], ["O", 0.1326, 0.6543, 0.374], ["O", 0.3915, 0.2328, 0.8288], ["N", 0.2194, 0.8449, 0.3039], ["O", 0.5414, 0.0045, 0.7624], ["Al", 0.6726, 0.909, 0.6314], ["O", 0.5489, 0.346, 0.9133], ["O", 0.9298, 0.502, 0.6925], ["Al", 0.2256, 0.4113, 0.3029], ["N", 0.455, 0.1708, 0.5862], ["Al", 0.8197, 0.2389, 0.592], ["Al", 0.9194, 0.1273, 0.4972], ["O", 0.7684, 0.3723, 0.5986], ["N", 0.7044, 0.6049, 0.7252], ["Al", 0.492, 0.2043, 0.8759], ["N", 0.084, 0.0081, 0.6103], ["O", 0.0426, 0.6599, 0.7878], ["N", 0.3212, 0.597, 0.3122], ["N", 0.5014, 0.7087, 0.506], ["Al", 0.4439, 0.8452, 0.4891], ["N", 0.0572, 0.3341, 0.3485], ["N", 0.9398, 0.7681, 0.3155], ["Al", 0.3605, 0.5087, 0.5013], ["Al", 0.8855, 0.358, 0.485], ["Al", 0.581, 0.9085, 0.3899], ["N", 0.9436, 0.2869, 0.5359], ["N", 0.6421, 0.4202, 0.2922], ["Al", 0.0011, 0.5935, 0.8517], ["O", 0.0843, 0.0837, 0.309], ["O", 0.8182, 0.9376, 0.7575], ["Al", 0.9816, 0.0432, 0.6566], ["O", 0.2299, 0.3874, 0.835], ["N", 0.8098, 0.539, 0.8643], ["Al", 0.2826, 0.7279, 0.3306], ["Al", 0.404, 0.9978, 0.3104], ["Al", 0.1254, 0.3255, 0.4103], ["N", 0.2837, 0.7373, 0.7167], ["Al", 0.0998, 0.4332, 0.5763], ["N", 0.8279, 0.9941, 0.2764], ["O", 0.8779, 0.9085, 0.3844], ["Al", 0.8844, 0.1154, 0.7441], ["O", 0.7072, 0.2926, 0.4677], ["Al", 0.3019, 0.9208, 0.7002], ["N", 0.0969, 0.4262, 0.7459], ["Al", 0.7155, 0.0707, 0.2896], ["Al", 0.2251, 0.9057, 0.4739], ["O", 0.4983, 0.7072, 0.7358], ["N", 0.1539, 0.6938, 0.8894], ["Al", 0.7438, 0.4609, 0.7147], ["N", 0.9552, 0.552, 0.2775], ["Al", 0.2762, 0.0464, 0.819], ["Al", 0.3898, 0.6783, 0.6807], ["Al", 0.2412, 0.1854, 0.4697], ["Al", 0.5342, 0.1452, 0.4428], ["Al", 0.0027, 0.9267, 0.5485], ["N", 0.3767, 0.8548, 0.5568], ["O", 0.1389, 0.3133, 0.2515], ["Al", 0.4353, 0.2381, 0.5261], ["N", 0.5089, 0.7438, 0.6278], ["O", 0.2142, 0.4843, 0.4477], ["O", 0.8736, 0.7702, 0.7953], ["N", 0.3735, 0.349, 0.4989], ["O", 0.5737, 0.2905, 0.3965], ["O", 0.2989, 0.4976, 0.6666], ["O", 0.9591, 0.4108, 0.8401], ["Al", 0.8187, 0.5769, 0.3168], ["N", 0.8986, 0.6757, 0.6212], ["N", 0.767, 0.8952, 0.8654], ["O", 0.9397, 0.2463, 0.4399], ["Al", 0.6076, 0.1327, 0.7074], ["N", 0.8066, 0.8756, 0.6576], ["O", 0.3697, 0.1374, 0.3315], ["Al", 0.2073, 0.3603, 0.7129], ["Al", 0.5811, 0.7184, 0.8569], ["N", 0.5851, 0.73, 0.385], ["N", 0.6837, 0.0594, 0.5985], ["O", 0.3318, 0.2951, 0.64], ["O", 0.8634, 0.2474, 0.2793], ["Al", 0.4953, 0.0162, 0.599], ["Al", 0.0182, 0.9886, 0.428], ["O", 0.6135, 0.6475, 0.9113], ["N", 0.2567, 0.9352, 0.767], ["O", 0.7223, 0.0653, 0.36], ["Al", 0.0627, 0.8366, 0.7769], ["N", 0.3891, 0.0122, 0.8666], ["Al", 0.9136, 0.9258, 0.3163], ["N", 0.0857, 0.8219, 0.5253], ["Al", 0.1085, 0.5978, 0.7391], ["Al", 0.5002, 0.3185, 0.3423], ["O", 0.8381, 0.3688, 0.3656], ["N", 0.5361, 0.9826, 0.4439], ["Al", 0.9877, 0.169, 0.2741], ["N", 0.5915, 0.299, 0.6875], ["Al", 0.7434, 0.5882, 0.8013], ["Al", 0.925, 0.5295, 0.6225], ["O", 0.3021, 0.0874, 0.6854], ["N", 0.3705, 0.384, 0.34], ["N", 0.7891, 0.1929, 0.7163], ["Al", 0.8671, 0.2222, 0.3774], ["Al", 0.702, 0.7981, 0.5034], ["Al", 0.6612, 0.5214, 0.9027], ["O", 0.7592, 0.5705, 0.3813], ["N", 0.0504, 0.0632, 0.4959], ["O", 0.7716, 0.9704, 0.4837], ["O", 0.6478, 0.1987, 0.8494], ["O", 0.7414, 0.4248, 0.7784], ["N", 0.0833, 0.8585, 0.4243], ["N", 0.9481, 0.5357, 0.4579], ["Al", 0.2785, 0.1194, 0.6223], ["N", 0.3728, 0.379, 0.7426], ["Al", 0.5304, 0.5657, 0.7468], ["Al", 0.323, 0.8242, 0.8705], ["O", 0.4761, 0.9969, 0.6676], ["O", 0.4376, 0.8811, 0.3503], ["O", 0.1991, 0.8472, 0.6368], ["N", 0.5568, 0.563, 0.8167], ["O", 0.9812, 0.351, 0.6289], ["O", 0.8059, 0.8142, 0.5569], ["Al", 0.9584, 0.4073, 0.3123], ["O", 0.5598, 0.0711, 0.2771], ["Al", 0.0669, 0.3454, 0.812], ["Al", 0.1386, 0.6024, 0.4367], ["N", 0.1596, 0.1751, 0.4083], ["Al", 0.3981, 0.471, 0.6159], ["O", 0.7945, 0.7223, 0.4647], ["Al", 0.4318, 0.8101, 0.7661], ["Al", 0.5401, 0.0215, 0.828], ["Al", 0.3765, 0.3844, 0.8143], ["Al", 0.7458, 0.7285, 0.4005], ["N", 0.0872, 0.9778, 0.8318], ["Al", 0.4466, 0.5843, 0.3512], ["Al", 0.2336, 0.1812, 0.3455], ["Al", 0.9572, 0.7104, 0.4735], ["Al", 0.0582, 0.7572, 0.2661], ["Al", 0.819, 0.7988, 0.7222], ["N", 0.0386, 0.1906, 0.6977], ["H", 0.0848, 0.9053, 0.1998], ["H", 0.6635, 0.349, 0.2754], ["H", 0.9158, 0.5026, 0.244], ["H", 0.5955, 0.4468, 0.2646], ["H", 0.0637, 0.926, 0.8654], ["H", 0.1451, 0.6574, 0.9248], ["H", 0.7541, 0.9763, 0.877], ["H", 0.796, 0.8651, 0.8973]]}, "definitions": "The barrier for holes is the channel's valence edge less the insulator's, and that for electrons is the insulator's conduction edge less the channel's. By our own rule, the glass's valence edge passes over one filled level for every 20 anions, which in oxides usually puts it 0.2 to 0.7 eV under the highest, and with nitrogen can put it further. Its conduction edge passes over up to as many empty levels that are spread over fewer than ten atoms.", "run_times": ["r²SCAN and HSE06 on the channel in our DFT code, 2 runs (3 to 12 atoms): 8 to 30 s each on 16 vCPUs (AMD EPYC, Intel Xeon).", "melt, quench and vibrations of the glass with PET-MAD, 6 runs (132 atoms): 2,852 to 2,933 s each on 4 vCPUs (AMD EPYC).", "r²SCAN relaxation of the glass in our DFT code, 6 runs (132 atoms): 133 to 817 s each on 16 vCPUs (AMD EPYC, Intel Xeon).", "levels of the glass in our DFT code, once with HSE06 and twice with dielectric-dependent PBE0, 6 runs (132 atoms): 118 to 254 s each on 16 vCPUs (AMD EPYC, Intel Xeon).", "melt and quench of the film with PET-MAD, 16 runs (163 atoms): 1,127 to 2,850 s each on 4 vCPUs (AMD EPYC, Intel Xeon).", "relaxation of the sheet on the film with PET-MAD and D3, 16 runs (199 atoms): 356 to 459 s each on 4 vCPUs (Intel Xeon).", "r²SCAN+rVV10 relaxation of the stack in our DFT code, 16 runs (199 atoms): 49 to 370 s each on 16 vCPUs (AMD EPYC, Intel Xeon)."]}